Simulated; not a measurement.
{"formula": "C2H6K3O8P", "space_group": "P-1", "property": "effective masses", "method": {"name": "r²SCAN+rVV10 without spin–orbit coupling or phonons, as the bare bands' conductivity masses, averaged over each edge's carriers at 300 K", "program": "The DFT code and BoltzTraP2 26.3.1", "known_error": "We have no test on bands as narrow as its holes', whose masses depend strongly on the functional, and whose real carriers often hop as small polarons, while in our tests the electrons' masses of 12 semiconductors were 8% off HSE06's."}, "notes": ["A carrier's mass is the harmonic mean over directions.", "The distance to the next band is the least at one k-point, among the states within 0.1 eV of the edge.", "A density-of-states mass gives the effective density of states at 300 K, and can lie under the conductivity mass where a band isn't parabolic.", "Values are capped at 50 mₑ. A heavier mass is only rough, and the interpolation's noise can make it far too light.", "Coordinates of k are in the reciprocal axes of the conventional cell.", "The remaining notes are on the crystal's structure and ground state.", "The gap in r²SCAN+rVV10 is typically 20 to 30% too narrow, by our tests."], "values": {"electron_mass_mₑ": 0.86, "electron_masses_by_direction_mₑ": {"at 17° from a": 0.71, "at 20° from b": 0.88, "at 21° from [1−1−1]": 1.1}, "electron_density_of_states_mass_mₑ": 0.84, "effective_density_of_conduction_states_at_300_K_per_cm3": 1.9e+19, "conduction_bottom_at": "Γ", "distance_to_the_next_conduction_band_eV": 0.35, "hole_mass_mₑ": "over 50", "hole_masses_by_direction_mₑ": {"at 14° from b": 44, "at 17° from [10−1]": "over 50", "at 11° from [101]": "over 50"}, "hole_density_of_states_mass_mₑ": 21, "effective_density_of_valence_states_at_300_K_per_cm3": 2.4e+21, "valence_top_at": "zone-boundary point k = (0, 0, 0.5)", "distance_to_the_next_valence_band_eV": 0.02}, "structure": {"cell": {"a": 7.179, "b": 7.369, "c": 9.238, "alpha": 86.38, "beta": 79.73, "gamma": 81.03}, "sites": [["K", "2i", 0.0545, 0.1338, 0.1643], ["K", "2i", 0.2937, 0.4645, 0.7727], ["K", "2i", 0.4179, 0.9995, 0.794], ["H", "2i", 0.0565, 0.8789, 0.4227], ["H", "2i", 0.1119, 0.6383, 0.4291], ["H", "2i", 0.227, 0.3333, 0.325], ["H", "2i", 0.3093, 0.3494, 0.0725], ["H", "2i", 0.3467, 0.2299, 0.4411], ["H", "2i", 0.4735, 0.7219, 0.9885], ["C", "2i", 0.1734, 0.7653, 0.3967], ["C", "2i", 0.3234, 0.7744, 0.4926], ["P", "2i", 0.1282, 0.6881, 0.1341], ["O", "2i", 0.0673, 0.1957, 0.8472], ["O", "2i", 0.1205, 0.4867, 0.1806], ["O", "2i", 0.2475, 0.7164, 0.983], ["O", "2i", 0.2519, 0.768, 0.2436], ["O", "2i", 0.2593, 0.7916, 0.6275], ["O", "2i", 0.2658, 0.2127, 0.3689], ["O", "2i", 0.3941, 0.2532, 0.0132], ["O", "2i", 0.4973, 0.7589, 0.4339]], "relaxed_in": "r²SCAN+rVV10", "starting_structure": "a measured one from the Crystallography Open Database"}, "ground_state": {"method": "r²SCAN+rVV10", "program": "dft", "energy_above_hull_meV_per_atom": 66, "magnetic_order": "none"}, "notes_on_the_results": {"notes": ["Holes, whose edge lies at the zone-boundary point k = (0, 0, 0.5): 44.0 mₑ at 14° from b, 110 at 17° from [10−1] and 230 at 11° from [101], with a harmonic mean of 82. Their density-of-states mass, with all bands and valleys, is 21.0 mₑ. At the edge's own wavevector, the next band lies 0.09 eV lower. Among the states within 0.1 eV of the edge, that vertical distance falls to about 0.02 eV."]}, "run_times": {"this_property": ["r²SCAN+rVV10 single point with band energies, 6 runs (40 atoms, 24 k-points): from 10 s (bands at 1 k-point) to 59 s (bands at 320 k-points) on 16 vCPUs (AMD EPYC), summing to 3.1 min.", "BoltzTraP2, band interpolation and Boltzmann transport (40 atoms, 10 bands, 456 irreducible k-points): 7 s on 4 vCPUs (AMD EPYC).", "Together these used 50 vCPU-minutes."]}}